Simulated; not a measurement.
{"formula": "TlRe6Se8Cl3", "space_group": "P-1", "property": "electric field gradients and quadrupole couplings", "method": {"name": "r²SCAN", "program": "dft", "known_error": "In our tests on 74 crystals, 83 quadrupole couplings of various elements lay typically 10% from the measured ones, and within 25% four times in five, though small ones can be far off."}, "notes": ["The gradients are for atoms at rest. Vzz is the tensor's principal value of largest size. A coupling is the size of eQVzz/h, for the isotope's tabulated quadrupole moment Q (Stone, IAEA, INDC(NDS)-0833, 2021). A site's number counts its element's sites in the structure's order. The gradients are calculated with harder PAW data than usual, which can change the gradients at elements other than Re by about a tenth.", "Spin–orbit coupling is left out, which can move the gradients at and beside Tl and Re. In our tests it moved some heavy elements' by next to nothing, and Bi's in Bi₂Se₃ by over half.", "The remaining notes are on the crystal's structure and ground state.", "The gap in r²SCAN is typically 20 to 30% too narrow, by our tests."], "caution": "Some of these results are doubtful; see the notes after them.", "values": {"sites": {"Tl": {"Vzz_1e21_V_per_m2": -7.68, "asymmetry": 0.4}, "Re1": {"Vzz_1e21_V_per_m2": -11.3, "asymmetry": 0.71, "Vzz_axis": "towards a neighbouring Se", "isotope": "187Re", "quadrupole_coupling_size_MHz": 532, "highest_NQR_line_MHz": 148}, "Re2": {"Vzz_1e21_V_per_m2": 4.99, "asymmetry": 0.94, "Vzz_axis": "at 74° to its shortest bond (to Cl)", "isotope": "187Re", "quadrupole_coupling_size_MHz": 234, "highest_NQR_line_MHz": 62.5}, "Re3": {"Vzz_1e21_V_per_m2": -7.51, "asymmetry": 0.05, "Vzz_axis": "at 18° to its shortest bond (to Cl)", "isotope": "187Re", "quadrupole_coupling_size_MHz": 353, "highest_NQR_line_MHz": 106}, "Re4": {"Vzz_1e21_V_per_m2": -11.7, "asymmetry": 0.91, "Vzz_axis": "towards a neighbouring Se", "isotope": "187Re", "quadrupole_coupling_size_MHz": 548, "highest_NQR_line_MHz": 147}, "Re5": {"Vzz_1e21_V_per_m2": -6.91, "asymmetry": 0.84, "Vzz_axis": "at 16° to its shortest bond (to Se)", "isotope": "187Re", "quadrupole_coupling_size_MHz": 324, "highest_NQR_line_MHz": 88.1}, "Re6": {"Vzz_1e21_V_per_m2": 8.58, "asymmetry": 0.29, "Vzz_axis": "towards a neighbouring Se", "isotope": "187Re", "quadrupole_coupling_size_MHz": 402, "highest_NQR_line_MHz": 119}, "Se1": {"Vzz_1e21_V_per_m2": 5.63, "asymmetry": 0.46}, "Se2": {"Vzz_1e21_V_per_m2": 5.78, "asymmetry": 0.81}, "Se3": {"Vzz_1e21_V_per_m2": -9.27, "asymmetry": 0.91}, "Se4": {"Vzz_1e21_V_per_m2": 6.97, "asymmetry": 0.15}, "Se5": {"Vzz_1e21_V_per_m2": -4.65, "asymmetry": 0.89}, "Se6": {"Vzz_1e21_V_per_m2": -12.6, "asymmetry": 0.44}, "Se7": {"Vzz_1e21_V_per_m2": -11.0, "asymmetry": 0.65}, "Se8": {"Vzz_1e21_V_per_m2": 5.74, "asymmetry": 0.35}, "Cl1": {"Vzz_1e21_V_per_m2": 15.9, "asymmetry": 0.06, "isotope": "35Cl", "quadrupole_coupling_size_MHz": 31.5, "highest_NQR_line_MHz": 15.8}, "Cl2": {"Vzz_1e21_V_per_m2": 15.5, "asymmetry": 0.14, "isotope": "35Cl", "quadrupole_coupling_size_MHz": 30.5, "highest_NQR_line_MHz": 15.3}, "Cl3": {"Vzz_1e21_V_per_m2": 16.4, "asymmetry": 0.19, "isotope": "35Cl", "quadrupole_coupling_size_MHz": 32.3, "highest_NQR_line_MHz": 16.3}}}, "structure": {"cell": {"a": 9.093, "b": 9.108, "c": 11.182, "alpha": 90.56, "beta": 109.67, "gamma": 94.63}, "sites": [["Tl", "2i", 0.0461, 0.3579, 0.1427], ["Re", "2i", 0.1406, 0.0506, 0.6503], ["Re", "2i", 0.3004, 0.2581, 0.815], ["Re", "2i", 0.3026, 0.2617, 0.5817], ["Re", "2i", 0.3907, 0.992, 0.8366], ["Re", "2i", 0.3926, 0.9916, 0.6035], ["Re", "2i", 0.4426, 0.8006, 0.2318], ["Se", "2i", 0.0626, 0.3111, 0.6329], ["Se", "2i", 0.1437, 0.0474, 0.8765], ["Se", "2i", 0.1559, 0.0557, 0.4207], ["Se", "2i", 0.2316, 0.7943, 0.6747], ["Se", "2i", 0.3693, 0.0635, 0.2139], ["Se", "2i", 0.4462, 0.7872, 0.4585], ["Se", "2i", 0.4486, 0.7879, 0.0078], ["Se", "2i", 0.463, 0.455, 0.7457], ["Cl", "2i", 0.17, 0.7029, 0.1569], ["Cl", "2i", 0.2372, 0.4327, 0.9519], ["Cl", "2i", 0.2478, 0.4404, 0.4202]], "relaxed_in": "r²SCAN", "starting_structure": "a calculated one from the Materials Project"}, "ground_state": {"method": "r²SCAN", "program": "dft", "energy_above_hull_meV_per_atom": 0, "magnetic_order": "none"}, "notes_on_the_results": {"notes": ["By Löwdin's projections, Re1's d orbitals hold 5.89 electrons, and dxy + dx²−y² − (dxz + dyz)/2 − dz² is −0.06, with z along the axis of Vzz; Re4's d orbitals hold 5.89 electrons, and dxy + dx²−y² − (dxz + dyz)/2 − dz² is −0.06, with z along the axis of Vzz; Re6's d orbitals hold 5.82 electrons, and dxy + dx²−y² − (dxz + dyz)/2 − dz² is −0.01, with z along the axis of Vzz. These counts move charge from anions to cations, so they compare only between sites with like neighbours, and to about 0.03 electron. A positive imbalance makes Vzz more positive, but uneven p orbitals, which aren't counted, often outweigh it.", "Where the asymmetry is near 1, Vzz's sign and axis say little."]}, "run_times": {"this_property": ["r²SCAN single point with electric field gradients (36 atoms, 48 k-points, 800 eV cutoff): 6.0 min on 16 vCPUs (AMD EPYC).", "r²SCAN single point (36 atoms, 48 k-points): 74 s on 16 vCPUs (AMD EPYC).", "Together these used 1.9 vCPU-hours."]}}